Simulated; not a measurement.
{"step": "AlHCl* → AlCl* + H*", "face": "RhAl(110)", "about": "Part of a network of reactions for the thermal atomic layer deposition of RhAl on itself. The slab was cut from the crystal at rev-vdW-DF2's lattice (a = 2.990 Å), and is 6.4 Å thick, with its lowest 50% of atoms held and Al and Rh outermost. In rev-vdW-DF2 it had the lowest surface energy of 8 endings of 5 low-index faces that aren't polar, each in its smallest cell, at chemical potentials midway between those of the film's equilibria with its two neighbouring solids. In rev-vdW-DF2's tests of this slab with Cl, CO and an adatom, a finer k-mesh than the energies' moved an energy of adsorption by up to 0.04 eV (2.3%), a wider cell (where the site was the same) by 0.009 eV (0.5%), and more held layers by 0.06 eV (3.7%), where the percentages are of those energies' mean size.", "method": "Plane-wave PAW DFT in our DFT code. rev-vdW-DF2 made the structures and vibrations, from starts that learned potentials proposed, and r²SCAN+rVV10, optB88-vdW and RPBE are single points on those structures. optB88-vdW is close kin to rev-vdW-DF2, so their agreement shows little, and RPBE has no dispersion, so it binds large fragments too weakly. A star marks what is adsorbed. Each fragment is alone in its cell on a clean face, where a film that grows is crowded and rough. Energies are electronic, with no zero-point energy unless they say so. The slab is Al32Rh32, with its lowest 32 atoms held, in a cell of 1.01 nm² by 22.5 Å, with a dipole correction. Its k-mesh is 2×2 shifted for structures and 3×3 for energies, which are extrapolated from a Gaussian smearing of 0.2 eV. Each energy had a search for lower electronic states. rev-vdW-DF2's also tested for a magnet, and the other methods have spin only where it found one. Wavenumbers are with the slab held still, so by the reduced mass the stretch of a bond to one of its atoms is too low, by up to about half where that atom is much the lighter. Reactants and products are each at their lowest found, and apart, from runs that aren't among those timed here. Atoms count as bonded within 1.22 times the sum of their covalent radii plus 0.1 Å, and hollows of different stacking aren't told apart.", "search": "The learned potential PET-MAD began 18 scans and 40 guesses with the bonds half made, and refined the lowest, which it also tried at 24 other places. Another learned potential climbed from 32 copies of the lowest tops. DFT tried 1 of the lowest paths, and a lower one may exist. Moves between sites and conformers are taken to be faster than the step. One calculator jumped between all these structures, which is the likely cause of any warning on its trajectory's energy.", "known_errors": ["Against 15 barriers of small molecules on Ru, Rh, Ir and NiAl, derived from measurements (three are those of functionals that match molecular beams, one of them RPBE), the mean absolute error was 0.41 eV (46% of the mean size) in rev-vdW-DF2, 0.50 (55%) in r²SCAN+rVV10, 0.35 (39%) in optB88-vdW and 0.16 (18%) in RPBE. On average rev-vdW-DF2 put the 7 from the gas 0.56 eV (77%) too low, the 5 splittings on the surface 0.29 eV (31%) too low and the 3 recombinations 0.28 eV (22%) too high. In rev-vdW-DF2, 29 differences between them of over 0.2 eV (0.87 on average) were 58% off, and 86% had the right sign. So rev-vdW-DF2 missed our pass mark (0.2 eV and 25%, with differences under 50% off and 85% right in sign). RPBE met it. Trends between faces are barely tested. No measured case had a halogen, a precursor or a large ligand, or was on Mo or a silicide.", "In all 26 whole reactions that were checked against tabulated enthalpies (of metal halides, carbonyls and RuO₄), all four methods put the way from the gaseous precursor to the film too far uphill, by a mean 1.6 to 1.9 eV a molecule (47% to 57% of the mean size). Their spread doesn't show this error, and how it's shared among the steps is unknown.", "A random 162 steps were searched again on PET-MAD alone, about three times as hard and from another seed. In rev-vdW-DF2 its top was over 0.1 eV lower (about 14% of a typical barrier) in 24, and that much higher in 11. Only 10 of the lower ones were converged saddles that lead to the products, and those were at most 0.5 eV lower.", "As a test of the program alone, VASP made r²SCAN+rVV10 single points on the same structures for 1099 steps of smaller fragments without spin. Its barriers differed from our DFT code's by a mean 0.004 eV (0.6% of their mean size), and by at most 0.03."], "outcome": "The top is a saddle that was converged on DFT's forces, with a negative curvature along its mode. DFT relaxations from its two sides gave the structures before and after it. Those could stop at 0.05 eV/Å, so either may be a shelf and no true minimum. The Al–H distance is already 2.04 Å in the minimum before this saddle, as such a bond is stretched in the reactant too.", "top_above_the_reactants_eV": {"rev-vdW-DF2": 0.01, "r²SCAN+rVV10": 0.02, "optB88-vdW": 0.02, "RPBE": 0.02, "range": "0.01 eV, of values near zero (0.01 eV without RPBE)"}, "reaction_energy_eV": {"rev-vdW-DF2": -0.15, "r²SCAN+rVV10": -0.12, "optB88-vdW": -0.13, "RPBE": -0.12, "range": "0.03 eV, 23% of their mean size (0.03 eV without RPBE)", "signs": "agree"}, "rates": {"about": "By transition-state theory, at kT/h over the highest in free energy of the top and the two sides, with no tunnelling, diffusion or count of equivalent paths. Where two fragments meet, a constant is per site, and is to be multiplied by both coverages. The adsorbate's atoms vibrate harmonically on a rigid slab, with imaginary modes and those under 50 cm⁻¹ raised to that, which understates the entropy of what is loosely bound.", "°C": [200, 300, 400], "forward": {"rev-vdW-DF2_zero_point_change_to_the_top_eV": -0.03, "rev-vdW-DF2_prefactor_over_the_top_at_300_°C_per_s": "8.1e+12", "log10_rate_constant_per_s": {"rev-vdW-DF2": [13.0, 13.1, 13.1], "r²SCAN+rVV10": [13.0, 13.0, 13.0], "optB88-vdW": [13.0, 13.0, 13.0], "RPBE": [13.0, 13.0, 13.0], "range": [0.0, 0.1, 0.1], "range_without_RPBE": [0.0, 0.1, 0.1]}}, "backward": {"rev-vdW-DF2_zero_point_change_to_the_top_eV": -0.02, "rev-vdW-DF2_prefactor_over_the_top_at_300_°C_per_s": "1.3e+13", "log10_rate_constant_per_s": {"rev-vdW-DF2": [11.5, 11.9, 12.2], "r²SCAN+rVV10": [11.8, 12.1, 12.3], "optB88-vdW": [11.7, 12.0, 12.2], "RPBE": [11.8, 12.1, 12.3], "range": [0.3, 0.2, 0.1], "range_without_RPBE": [0.3, 0.2, 0.1]}}}, "in_rev-vdW-DF2": {"apart": {"AlHCl*": "Al to 2 Al and 2 Rh; H to 1 Rh", "AlCl*": "Al to 2 Al and 2 Rh", "H*": "H to 1 Al and 2 Rh"}, "along_the_path": {"before": {"eV_against_the_top_on_the_structures_mesh": -0.02, "parting_Al1–H3_Å": 2.04, "bonded": "Al to 2 Al and 2 Rh; H to 1 Rh"}, "top": {"eV_against_the_top_on_the_structures_mesh": 0.0, "parting_Al1–H3_Å": 2.41, "bonded": "Al to 2 Al and 2 Rh; H to 1 Rh"}, "after": {"eV_against_the_top_on_the_structures_mesh": -0.13, "parting_Al1–H3_Å": 3.2, "bonded": "Al to 2 Al and 2 Rh; H to 2 Rh"}}, "at_the_top": {"bonds_to_the_slab_Å": {"Al1–Rh(s)": [2.39, 2.45], "Al1–Al(s)": [2.9, 2.92], "H3–Rh(s)": [1.64]}, "own_bonds_Å": {"Al1–Cl2": 2.1}, "bader_charge_e": 0.82, "bader_charges_e": {"Al1": 1.8, "Cl2": -0.8, "H3": -0.18}, "work_function_eV": {"clean": 5.05, "with_it": 5.29}, "d_band_centre_of_the_bonded_atoms_when_clean_eV": -1.61, "largest_move_of_a_slab_atom_Å": 0.19, "wavenumbers_cm-1": "266i 38 59 157 189 199 237 569 1757", "structure_Å": "Al1 0.00 0.00 1.84; Cl2 0.03 0.10 3.94; H3 1.02 2.14 1.40; Al(s) -1.78 1.32 -0.07; Al(s) 1.81 -1.22 -0.06; Rh(s) -0.81 -1.12 -0.11; Rh(s) 0.93 1.31 -0.01"}}, "doubts": ["Some of these results are doubtful; see the notes after them."], "notes_on_the_results": {"doubts": ["AlHCl* is 0.61 eV higher in rev-vdW-DF2 in the lowest pose found with no bond past the usual limit."]}, "run_times": ["a search for a fragment's poses with the learned potential PET-MAD (67 atoms): 93 s on 16 vCPUs (AMD EPYC).", "a search for a step's saddles with the learned potential PET-MAD (67 atoms): 770 s on 16 vCPUs (AMD EPYC).", "rev-vdW-DF2 search for a saddle and its ends in our DFT code, with the learned potential PET-MAD choosing the steps, 2 runs (67 atoms): 93 to 191 s each on 16 vCPUs (AMD EPYC, Intel Xeon).", "rev-vdW-DF2 relaxation of a slab in our DFT code (64 atoms): 21 s on 16 vCPUs (AMD EPYC).", "rev-vdW-DF2 single point on a slab in our DFT code, with a search for lower electronic states, 3 runs (64 to 67 atoms): 12 to 139 s each on 16 vCPUs (AMD EPYC).", "r²SCAN+rVV10 single point on a slab in our DFT code, with a search for lower electronic states, 2 runs (64 to 67 atoms): 55 to 136 s each on 16 vCPUs (AMD EPYC).", "optB88-vdW single point on a slab in our DFT code, with a search for lower electronic states, 2 runs (64 to 67 atoms): 19 to 38 s each on 16 vCPUs (AMD EPYC, Intel Xeon).", "RPBE single point on a slab in our DFT code, with a search for lower electronic states, 2 runs (64 to 67 atoms): 16 to 32 s each on 16 vCPUs (AMD EPYC, Intel Xeon).", "searches for saddles and their ends with a learned potential, and not DFT (67 atoms): 11 s on one shared H100.", "rev-vdW-DF2 force constants of an adsorbate by finite differences in our DFT code (67 atoms): 203 s on 16 vCPUs (Intel Xeon)."]}